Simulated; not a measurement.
{"formula": "ScTaO4", "space_group": "Pnc2", "property": "quasiparticle band gap", "method": {"name": "G₀W₀ from r²SCAN, without phonons or spin–orbit coupling, but for the values that name the coupling", "program": "dft", "known_error": "In our tests on 47 oxides of early transition metals, G₀W₀ from r²SCAN was nearly always too wide: by 0.3 eV on average against ten band gaps, and by 1.2 against 37 edges of absorption. With Ti, V or Cr that is probably partly because our basis is incomplete."}, "notes": ["For the gap with spin–orbit coupling, each band edge is moved as the coupling moves it in r²SCAN.", "Excitons absorb light below this gap: by some tens of meV in a covalent semiconductor, by up to several tenths of an eV in an oxide, and by 1 to 4 eV where molecular ions or separate groups, such as NO₂⁻ or VO₄³⁻, hold them.", "The DFT code gives the quasiparticle levels, and our own scripts extrapolate them in plane waves and k-points and interpolate them onto a denser mesh of k-points.", "Coordinates of k are in the reciprocal axes of the conventional cell."], "caution": "Some of these results are doubtful; see the notes after them.", "values": {"band_gap_eV": 5.71, "gap_type": "direct, or nearly so", "valence_top_at": "Γ", "conduction_bottom_at": "Γ", "least_direct_gap_eV": 5.71, "numerical_error_eV": 0.07, "quasiparticle_weight_at_valence_top": 0.76, "quasiparticle_weight_at_conduction_bottom": 0.81, "gap_between_the_same_states_in_r²SCAN_eV": 4.15, "gap_between_the_same_states_with_bare_exchange_eV": 14.8, "band_gap_with_spin_orbit_eV": 5.69, "least_direct_gap_with_spin_orbit_eV": 5.69}, "structure": {"cell": {"a": 5.141, "b": 4.781, "c": 5.686}, "sites": [["Sc", "2a", 0, 0, 0], ["Ta", "2b", 0.5, 0, 0.354], ["O", "4c", 0.1862, 0.212, 0.2857], ["O", "4c", 0.342, 0.738, 0.5638]], "relaxed_in": "r²SCAN", "starting_structure": "a calculated one from the Alexandria database"}, "ground_state": {"method": "r²SCAN", "program": "dft", "energy_above_hull_meV_per_atom": 17, "band_gap_eV": 4.15, "band_gap_with_spin_orbit_eV": 4.13, "magnetic_order": "none"}, "notes_on_the_results": {"notes": ["Other k-points, in another valley or along a flat band, lie so near an edge in energy that whether the gap is direct is too close to tell. Taken at face value, the valence band is 0.04 eV lower at a point near k = (0.17, 0.17, 0) than at Γ.", "On 32 k-points, with the screening and the empty bands cut off at 100 eV, G₀W₀'s gap is an unconverged 5.42 eV. Extrapolating the mesh, from 16 and 32 points, changes that by −0.01 eV. Extrapolating the basis, by runs with harder PAW files and cutoffs of up to 260 eV on a coarser mesh, and by a remainder that is fitted to higher cutoffs in small cells, changes it by +0.30 eV. The numerical error is about ±0.07 eV, mostly from the basis.", "The remaining notes are on the crystal's structure and ground state.", "The crystal lies 17 meV per atom above another structure of this formula, one from the Materials Project in space group P2/c."]}, "run_times": {"this_property": ["G₀W₀@r²SCAN quasiparticle energies with their ground state, 6 runs (12 atoms): from 9 s (4 k-points, 365 bands, 100 eV screening cutoff) to 76 s (4 k-points, 1,392 bands, 260 eV screening cutoff) on 4 vCPUs (AMD EPYC), summing to 3.8 min.", "r²SCAN single point with band energies, 2 runs (12 atoms, 72 k-points): 7 s (bands at 1 k-point) and 8 s (bands at 6 k-points) on 4 vCPUs (AMD EPYC).", "r²SCAN+SOC single point with band energies (12 atoms, 72 k-points, with a search for the band edges over many further k-points): 10 s on 16 vCPUs (AMD EPYC).", "Together these used 19 vCPU-minutes."]}}